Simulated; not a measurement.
{"formula": "NiNb2O6", "space_group": "P321", "property": "band gap and magnetic moments under pressure", "method": {"name": "r²SCAN+U (U = 2.4 eV on Ni), from cells of slightly less and more volume with the shape and atoms relaxed, at 0 K", "program": "dft", "known_error": "In our tests of r²SCAN on nine mostly stiff crystals without moments, the gap's dE/d ln V was on average 1.0 eV from the measured one and its dE/dP 7 meV per GPa, though a soft crystal's error per GPa can be many times that, and those tests say nothing of a magnet's slopes."}, "notes": ["The remaining notes are on the crystal's structure and ground state.", "In our tests on oxides of divalent Mn or Ni, the gap in r²SCAN with a U was mostly too narrow, by up to 1.8 eV.", "r²SCAN+U can choose the wrong magnetic order, or give one to a crystal that really has none."], "caution": "Some of these results are doubtful; see the notes after them.", "structure": {"cell": {"a": 8.652, "c": 4.584}, "sites": [["Ni", "1a", 0, 0, 0], ["Ni", "2d", "1/3", "2/3", 0.4912], ["Nb", "3e", 0.6305, 0, 0], ["Nb", "3f", 0.2961, 0, 0.5], ["O", "6g", 0.1043, 0.5441, 0.7381], ["O", "6g", 0.1089, 0.881, 0.7632], ["O", "6g", 0.2115, 0.7794, 0.2563]], "relaxed_in": "r²SCAN+U (U = 2.4 eV on Ni)", "starting_structure": "a calculated one from the Alexandria database"}, "values": {"gap_slope_with_pressure_meV_per_GPa": null, "gap_slope_with_log_volume_eV": null, "least_direct_gap_slope_with_log_volume_eV": null, "log_moment_slope_with_log_volume": 0.03, "hydrostatic_bulk_modulus_GPa": 195}, "ground_state": {"method": "r²SCAN+U", "program": "dft", "energy_above_hull_meV_per_atom": 17, "band_gap_eV": 2.9, "magnetic_order": "antiferromagnetic"}, "notes_on_the_results": {"notes": ["With 2% less and more volume (steps of 0.02 in ln V), and the shape and atoms relaxed, in the same magnetic order, the pressure changes by +4.21 and −3.60 GPa, which is a bulk modulus of 195 GPa. Each 1% of volume changes a by 0.36% and c by 0.29%.", "The r²SCAN+U gap changes by −35 meV when squeezed and by +86 meV when stretched. Those make no single slope. The squeezed side alone gives a dE/d ln V of 1.75 eV and the stretched side 4.30, and neither counts as a result.", "The least direct gap changes by −39 meV when squeezed and by +54 meV when stretched. Those make no single slope. The squeezed side alone gives a dE/d ln V of 1.97 eV and the stretched side 2.72, and neither counts as a result.", "The integral of the spin density's size, which is 0.22 μB per atom, changes by −0.08% when squeezed and by +0.04% when stretched, so d ln m/d ln V is 0.03.", "The remaining notes are on the crystal's structure and ground state.", "The crystal lies 17 meV per atom above another structure of this formula, a measured one (COD 2002316) in space group Pbcn."]}, "run_times": {"this_property": ["r²SCAN+U relaxation in a fixed cell, 5 runs (54 atoms, 100 k-points, spin-polarised): from 4.3 min (3 steps) to 11 min (9 steps) on 16 vCPUs (AMD EPYC), summing to 38 min.", "r²SCAN+U single point with band energies, 3 runs (54 atoms, 100 k-points, bands at 16 k-points, spin-polarised): 1.7 to 1.9 min each on 16 vCPUs (AMD EPYC), summing to 5.4 min.", "Together these used 11 vCPU-hours."]}}